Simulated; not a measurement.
{"formula": "Zn2VO4", "space_group": "P4_122", "property": "piezoelectric response", "method": {"name": "r²SCAN+U (U = 1 eV on V), from the Berry phases and stresses of strained cells, the Born charges and the vibrations at Γ, at 0 K", "program": "dft", "known_error": "In our tests of r²SCAN on three crystals like wurtzite, d₃₃ was 2 to 20% from the measured one, and a soft crystal's coefficients, or those whose electrons' and atoms' parts largely cancel, can be much further off; none of those tests was on a magnet."}, "notes": ["The remaining notes are on the crystal's structure and ground state.", "r²SCAN+U can choose the wrong magnetic order, or give one to a crystal that really has none.", "A U can give moments to a compound with one d electron that really has none, as it does the metal SrVO₃, and VO₂, whose ions really pair."], "structure": {"cell": {"a": 5.943, "c": 8.365}, "sites": [["Zn", "4a", 0, 0.2468, 0], ["Zn", "4c", 0.2524, 0.2524, 0.375], ["V", "4b", 0.5, 0.2437, 0], ["O", "8d", 0.0264, 0.269, 0.7501], ["O", "8d", 0.2695, 0.486, 0.9828]], "relaxed_in": "r²SCAN+U (U = 1 eV on V)", "starting_structure": "a calculated one from the Alexandria database"}, "values": {"largest_longitudinal_e_C_per_m2": null, "largest_longitudinal_d_pC_per_N": null, "largest_shear_d_pC_per_N": null, "size_of_hydrostatic_d_pC_per_N": null, "largest_longitudinal_g_mV_m_per_N": null, "largest_thickness_coupling_k2_percent": null, "largest_shear_thickness_coupling_k2_percent": null, "largest_clamped_film_e31f_C_per_m2": null, "largest_harvesting_figure_GPa": null, "e_C_per_m2": null, "d_pC_per_N": null}, "ground_state": {"method": "r²SCAN+U", "program": "dft", "energy_above_hull_meV_per_atom": 19, "magnetic_order": "antiferromagnetic"}, "notes_on_the_results": {"notes": ["No reliable coefficients were found. A vibration at Γ is imaginary, at 247i cm⁻¹, so in r²SCAN+U the crystal would distort, unless zero-point motion or heat holds it. The response to a strain is given only at a minimum. That vibration's kinetic energy is 83% O. Moving the atoms along the vibration at 247i cm⁻¹ would lower the space group to C222_1."]}, "run_times": {"this_property": ["r²SCAN+U finite-difference Γ-point phonons with their ground state (28 atoms, 72 k-points, spin-polarised): 60 min on 16 vCPUs (AMD EPYC).", "r²SCAN+U single point with Berry-phase polarisation, 44 runs (28 atoms, 245 k-points, spin-polarised): 70 s to 3.2 min each on 16 vCPUs (AMD EPYC), summing to 1.8 h.", "HSE06 single point (28 atoms, 36 k-points, spin-polarised): 16 min on 16 vCPUs (AMD EPYC).", "HSE06 DFPT permittivity and Born charges with their ground state (28 atoms, 36 k-points, further k-points of its own for the field's response, spin-polarised): 15 min on 32 vCPUs (AMD EPYC).", "Together these used 57 vCPU-hours."]}}